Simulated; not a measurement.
{"formula": "LiScO2", "space_group": "I4_1/amd", "property": "point defect", "of": {"defect": "Li vacancy"}, "method": {"name": "HSE06 supercell at one k-point, with the atoms held where r²SCAN left them after a search in PBEsol, and corrected for its size", "program": "VASP 6.6.1, with our DFT code for the band gap and the permittivities, and pydefect 0.10.1 for the correction", "known_error": "This sort of defect wasn't checked systematically, but donors' levels deeper than 0.1 eV were 0.3 eV from measured ones on average, and anion vacancies' 0.5 eV; it binds localised holes less deeply than our study in r²SCAN, by up to 2 eV in the widest gaps."}, "notes": ["Charges from +3 to −1 were calculated, in a supercell of 96 atoms whose images lie 10.0 Å apart. There, at one mean-value k-point, away from Γ, VASP relaxed 17 defect structures with PBEsol, and then, with r²SCAN, the best at each charge that the defect held. A relaxation stops, often at its first step in the second functional, once it is predicted to gain under 4 meV more in the first or 8 meV in the second, and that gain is counted. One that runs out of steps may have up to 50 meV left. The size correction (after Kumagai and Oba) uses a static permittivity of 17 to 35 by axis.", "Only the nearest neighbours are listed, so longer bonds may be left out.", "The remaining notes are on the crystal's structure and ground state.", "The gap in r²SCAN is typically 20 to 30% too narrow, by our tests."], "caution": "Some of these results are doubtful; see the notes after them.", "values": {"host_band_gap_eV": 5.75, "stable_charges": null, "transition_levels": [{"charges": "+2/-1", "above_valence_band_eV": null, "below_conduction_band_eV": null}]}, "structure": {"origin_choice": 2, "cell": {"a": 4.18, "c": 9.277}, "sites": [["Li", "4a", 0, 0.75, 0.125], ["Sc", "4b", 0, 0.25, 0.375], ["O", "8e", 0, 0.25, 0.1461]], "relaxed_in": "r²SCAN", "starting_structure": "a calculated one from the Materials Project"}, "ground_state": {"method": "r²SCAN", "program": "our DFT code", "energy_above_hull_meV_per_atom": 0, "magnetic_order": "none"}, "notes_on_the_results": {"notes": ["VASP then ran HSE06 on four of the defect's structures and on the perfect cell, with the atoms held. Those are the states that were stable in r²SCAN or might become so, and the hybrid hasn't tested any other charge. The valence-band top is the perfect cell's highest level, moved by r²SCAN's step from its k-point to the true top, and the gap of 5.8 eV is HSE06's by our DFT code.", "The study in r²SCAN has these doubts. The closed shell at a charge of +1 came out unstable beside a stable open one, from whose structure it wasn't started. So a lower form or spin of it may have been missed, and its energy and levels aren't settled. By this method a hole also traps itself in the perfect crystal, by 0.43 eV, so no more than the rest of its depth binds it to the defect. The hybrid ran only on its structures, so a level beside a charge of +1 isn't settled here either.", "As the Fermi level rises through the gap, the defect's charge seems to go from +2 to −1. (+2/−1) isn't settled: at a charge of 0, the study in r²SCAN, with self-interaction taken out, traps its hole, and the hybrid binds it less than that study does, and by under 0.6 eV if at all, on a structure from that study. Whatever that state's energy, the charges +1 and −1 cross 0.41 eV above the valence-band top and 5.34 eV below the conduction-band bottom, so the acceptor level is at least that deep. The charge of +2 may not be stable at all, since the state at a charge of 0 may lie lower.", "Counting from the valence-band top, the study from r²SCAN's energies, in the same gap, has (+2/0) unsettled at 0.27 eV; (0/−1) at 0.94 eV. That study's energy at a charge of 0 isn't plain r²SCAN's, whose self-interaction tends to spread a carrier. The trapped hole's energy is taken from its orbital, as calculated in the same structure without that carrier. Not all of that study's levels are settled.", "At a charge of −1, its 6 nearest O (at first 2.10 to 2.52 Å away) move about 0.1 Å outwards. At a charge of +2, with one unpaired electron and 63% of the atoms' spin on one O, one O atom nearby moves 1.6 Å towards the site, and then has 1 O at 1.36 Å.", "At a charge of +2, HSE06 leaves a force of 1.0 eV/Å, net of any in the perfect cell, on an atom, so that state might gain up to some tenths of an eV by relaxing. With self-interaction taken out, the study in r²SCAN traps a hole 0.94 eV from the valence-band top, at a charge of 0. Methods can differ by half an eV or more on such a carrier, even on one structure.", "These further numbers aren't settled. A state at a charge of 0 isn't counted, since a carrier is bound less than in r²SCAN with its self-interaction taken out. If it is counted, then by HSE06's own states, at +2, +1, 0 and −1, the metastable (0/−1) lies 0.53 eV above the valence-band top, and (+2/−1) lies 0.55 eV above the valence-band top.", "HSE06 often makes so wide a gap too narrow, by a few tenths of an eV or, in the widest, by over 2 eV, so levels may lie further from one edge or both than is given, and one just inside the true gap may be missed.", "The remaining notes are on the crystal's structure and ground state.", "Learned potentials relaxed some other structures of this formula and put them higher, and DFT didn't calculate them, so one may still be lower."]}, "run_times": {"this_property": ["Our DFT code, r²SCAN single point (8 atoms, 128 k-points): 4 s on 4 vCPUs (Intel Xeon 6975P-C).", "Our DFT code, HSE06 single point with band energies (8 atoms, 75 k-points, bands at 2 k-points): 14 s on 16 vCPUs (Intel Xeon).", "Our DFT code, r²SCAN single point with band energies (8 atoms, 245 k-points, bands at 4 k-points): 10 s on 4 vCPUs (Intel Xeon).", "Our DFT code, r²SCAN DFPT Γ-point phonons, permittivity and Born charges with their ground state (8 atoms, 128 k-points, further k-points of its own for the field's response): 22 s on 4 vCPUs (AMD EPYC).", "pydefect, finite-size charge corrections, 25 runs: 2 to 8 s each on 4 vCPUs, summing to 88 s.", "Its runs, timed or not, include those on the perfect crystal, and the semilocal search for the defect's structures."]}}